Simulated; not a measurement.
{"formula": "InSnCl3", "space_group": "R-3", "property": "Bader charges", "method": {"name": "r²SCAN+rVV10, with Bader's analysis of the density", "program": "our DFT code", "known_error": "In our tests on over 100 crystals, our DFT code's and VASP's mean charges of an element differed by 0.01 e in the median, and by about 0.3 e at most, in perchlorates, where our DFT code's match a calculation with all the electrons."}, "notes": ["A Bader charge is not an oxidation state: in a salt it's usually smaller, and in an alloy it also counts how the atoms share the space.", "Our own script averages the atoms' charges, and gives any maximum of the density on a bond between two like atoms of a non-metal or metalloid to those atoms.", "The values leave out spin–orbit coupling.", "The remaining notes are on the crystal's structure and ground state.", "The gap of a halide in r²SCAN+rVV10 is typically 25 to 35% too narrow, by our tests."], "caution": "The crystal's structure or ground state is in some doubt; see the notes after the results.", "structure": {"cell": {"a": 8.148, "c": 15.81}, "sites": [["In", "6c", 0, 0, 0.1074], ["Sn", "6c", 0, 0, 0.3553], ["Cl", "18f", 0.001, 0.2497, 0.2528]], "relaxed_in": "r²SCAN+rVV10", "starting_structure": "a calculated one from the Materials Project"}, "values": {"mean_charges_e": {"In": 0.79, "Sn": 1.3, "Cl": -0.7}, "mean_basin_volumes_Å3": {"In": 29.2, "Sn": 27.9, "Cl": 31.4}}, "ground_state": {"method": "r²SCAN+rVV10", "program": "our DFT code", "energy_above_hull_meV_per_atom": 60, "magnetic_order": "none"}, "notes_on_the_results": {"notes": ["The remaining notes are on the crystal's structure and ground state.", "The crystal's relaxation moved far from the starting structure.", "The crystal's strongest bonds, judged by their lengths, formed layers before its relaxation, and now form a three-dimensional network.", "Another structure of this formula, one from the Materials Project in space group Fmm2, lies 13 meV per atom below the crystal."]}, "run_times": {"this_property": ["Our DFT code, r²SCAN+rVV10 single point with Bader charges (10 atoms, 162 k-points): 36 s on 4 vCPUs (Intel Xeon)."]}}